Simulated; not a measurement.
{"property": "formation energy and charge levels of a defect in a 2D semiconductor or insulator", "host": "monolayer PtS₂ (1T)", "formula": "PtS2", "defect": "Nb on a site of Pt", "symbol": "Nb_Pt", "series": ["Atoms on a site of Pt, in monolayer PtS₂, with what is put in changing", "Monolayers with Nb on the site of a cation, with the host changing"], "method": "Plane-wave PAW DFT in our DFT code, on a free-standing monolayer that repeats only in its plane, with no symmetry and no vibrations. r²SCAN+rVV10 made 64 rough relaxations in a cell of 36 sites at one k-point, from different sites, remade bonds, random moves and net spins, and from the lowest neutral shapes among 120 relaxations in the learned potential PET-MAD and in another. r²SCAN+rVV10 relaxed the lowest few at each charge in the main cell of 75 sites at Γ, and HSE06, which has no dispersion here, relaxed the lowest few of those, and each charge's shape at the next. r²SCAN+rVV10 also tried HSE06's lowest. rev-vdW-DF2 relaxed only r²SCAN+rVV10's lowest, or failing that HSE06's. Each of these three functionals has its own lattice, which is held. Forces were brought under 0.025 eV/Å. The charges from −2 to +2 were tried. The screened hybrid is a single point on HSE06's structure. It is r²SCAN with a share of exact exchange that follows the sheet's calculated screening, from 7% at short range to 100% at long range. Spin–orbit coupling is only in the values that name it, which are single points with any moment along the normal. Each listed charge's lowest state in the main cell was tested by our DFT code's search for lower electronic states. A charged cell is corrected to a lone defect by our own form of the dielectric-slab correction (after Komsa and others, Phys. Rev. X 4, 031044), with r²SCAN+rVV10's static polarisabilities and the far atoms' potentials.", "lab_check_and_known_error": "This kind missed its lab check for levels, sites and ionisation energies, and passed it for the type of doping. The levels were measured by tunnelling in Mo and W dichalcogenides on substrates, while these sheets are free, and are themselves uncertain by 0.1 to 0.35 eV. With spin–orbit shifts added, HSE06's one-electron levels missed 21 measured depths by 0.30 eV on average (14% of the gap, against a mark of 10%), mostly by being shallower, and ordered 87% of clearly different pairs rightly. Its charge transition levels missed 12 by 0.29 eV (15%), the screened hybrid's by 0.27 (14%), and both ordered only 55% rightly. HSE06 had the measured type of doping in 24 of 26 cases, and the site, shape or spin in 10 of 14, some of them measured on thicker crystals, and two hosts' ionisation energies missed by 3% on average. Before doubtful measurements were set aside those were 25 of 29, 10 of 15 and, for three hosts, 6%. No formation energy was checked against a measurement. In r²SCAN+rVV10, and mostly in Mo and W dichalcogenides, a cell about twice as large moved formation energies and levels by 0.02 eV on average (under 1% of the mean energy or gap), though a shallow carrier's can move by 0.2. In that functional VASP repeated 49 formation energies to 0.02 eV on average (0.7% of their mean size), and 99 levels to under 0.01 eV (0.3% of the gap). In 59 cases from across this kind, a search with three times the starts found an HSE06 state that was over 0.1 eV lower (4% of a typical gap) at 10 of 195 charges, by up to 0.85 eV, though at none in a Mo or W dichalcogenide.", "definitions": "A defect counts as named while its guests stay near their sites and no other atom leaves its own by most of a bond. Other defects of the same atoms, such as swaps, weren't searched in full. Charge transition levels are thermodynamic, between the lowest shapes and spins found at each charge, and include the weakly screened energy of charging a sheet in vacuum. Of the band gaps, only the screened hybrid's and G₀W₀'s have that energy too, so a level just beyond another method's edge (a negative depth) can be inside a free sheet's gap. The screened hybrid's depths can be a few tenths of an eV too large, as its gap is mostly wider than G₀W₀'s and lacks spin–orbit coupling. A substrate or a dielectric would narrow the gap, and make donors and acceptors shallower. A carrier spreads over the cell if its mean weight on the outer half of the atoms is over 60% of that on all. A charge that is only such a carrier isn't counted, and a method that doesn't hold a charge has no value for its levels. A defect that is positive at mid-gap acts as a donor, and one that is negative as an acceptor, while a neutral one may still be a deep trap. There two charges are given where a level lies within 0.1 eV, and a neutral defect's spread carrier counts as given up. The screening length is 2π times the in-plane polarisability. One-electron levels are Kohn–Sham eigenvalues above that method's valence band, aligned by the far atoms with no charge correction. They're among the ten bands on either side of the last filled one, less those that spread over the cell. Without spin or spin–orbit coupling each holds two electrons. HSE06's solid reservoirs have r²SCAN+rVV10's cells, which are scaled to its own minimum unless they hold layers, chains or molecules. In a limit that is rich in one of the host's elements, the monolayer sets the other's, and no further compound is considered. A method in which the monolayer is unstable against its elements has no such limits. Heights count from the bent sheet, and nearest atoms are in Å from the defect's middle, with z along the normal. Moments are Hirshfeld's. A small v is a vacancy.", "notes": ["HSE06 suits metals poorly, so its formation energies that rest on metallic Pt are less sure, though the levels don't rest on that. In HSE06, r²SCAN+rVV10 and rev-vdW-DF2 that metal has a cohesion of about 4.9, 6.1 and 5.9 eV an atom.", "Nb_Pt(-1) ended with another shape in rev-vdW-DF2 than it started with.", "In HSE06 the level to the charge +2 lies well inside the valence band, and isn't listed.", "In HSE06 the level to the charge -2 lies well inside the conduction band, and isn't listed.", "In HSE06 the charge -1 is stable over less than 0.15 eV, which is within the method's error."], "host_values": {"lattice_constants_Å": {"HSE06": [3.525], "r²SCAN+rVV10": [3.524], "rev-vdW-DF2": [3.551]}, "bonds_in_HSE06_Å": {"Pt–S": [2.38]}, "band_gap_eV": {"HSE06": 2.69, "screened hybrid": 3.16, "r²SCAN+rVV10": 2.06, "rev-vdW-DF2": 1.76, "r²SCAN+rVV10 with spin–orbit coupling": 2.02, "G₀W₀ from r²SCAN, on HSE06's structure": 3.03}, "valence_band_from_the_vacuum_eV": {"HSE06": -7.02, "screened hybrid": -7.26, "r²SCAN+rVV10": -6.68, "rev-vdW-DF2": -6.56, "r²SCAN+rVV10 with spin–orbit coupling": -6.6}, "static_screening_length_in_r²SCAN+rVV10_Å": 37.1, "carriers_trapped_by_the_perfect_sheet": {"about": "In the same cells and methods, the sheet with no defect was searched for a pair of holes or of electrons that traps itself, from joined atoms and broken bonds, and in HSE06 for a single carrier, from a few distortions. A positive depth means that they are lower trapped than in the band, and a negative one that the state is metastable. No barrier to trapping was calculated, and none of this was checked against a measurement.", "states": [{"carriers": "an electron", "structure_in_HSE06": "No bond is made or broken. The largest moment is 0.37 μB, on Pt.", "transition": "(0/-1)", "below_the_conduction_band_eV": {"HSE06": -0.29, "screened hybrid": 0.0}}, {"carriers": "a hole", "structure_in_HSE06": "No bond is made or broken. The largest moment is 0.27 μB, on S.", "transition": "(+1/0)", "above_the_valence_band_eV": {"HSE06": -0.38}}]}, "formation_energy_eV_per_formula_unit": {"HSE06": -1.43, "r²SCAN+rVV10": -1.1, "rev-vdW-DF2": -0.99}}, "formation_energy_when_neutral_eV": {"from bcc Nb and fcc Pt": {"HSE06": -1.06, "r²SCAN+rVV10": -1.24, "rev-vdW-DF2": -1.01}, "on the two limits": "They are lower bounds, since a guest's own compounds with the host's elements may form first, which can raise them by several eV.", "Pt-rich, with Nb from bcc Nb": {"HSE06": -1.06, "r²SCAN+rVV10": -1.24, "rev-vdW-DF2": -1.01}, "S-rich, with Nb from bcc Nb": {"HSE06": -2.5, "r²SCAN+rVV10": -2.34, "rev-vdW-DF2": -2.0}}, "charge_with_the_Fermi_level_at_mid_gap": {"HSE06": "0", "screened hybrid": "+1 or 0", "r²SCAN+rVV10": "+1 or 0", "rev-vdW-DF2": "+1 or 0"}, "charges_stable_within_the_gap": {"HSE06": [1, 0, -1], "screened hybrid": [1, 0, -1]}, "charge_transition_levels": [{"transition": "(+1/0)", "from_the_vacuum_eV": {"HSE06": -5.82, "screened hybrid": -5.78, "r²SCAN+rVV10": -5.7, "rev-vdW-DF2": -5.67, "r²SCAN+rVV10 with spin–orbit coupling": -5.71}, "above_the_valence_band_eV": {"HSE06": 1.2, "screened hybrid": 1.49, "r²SCAN+rVV10": 0.98, "rev-vdW-DF2": 0.89, "r²SCAN+rVV10 with spin–orbit coupling": 0.89}, "below_the_conduction_band_eV": {"HSE06": 1.49, "screened hybrid": 1.67, "r²SCAN+rVV10": 1.08, "rev-vdW-DF2": 0.87, "r²SCAN+rVV10 with spin–orbit coupling": 1.13}}, {"transition": "(0/-1)", "from_the_vacuum_eV": {"HSE06": -4.47, "screened hybrid": -4.53, "r²SCAN+rVV10": -4.43, "rev-vdW-DF2": -4.6, "r²SCAN+rVV10 with spin–orbit coupling": -4.43}, "above_the_valence_band_eV": {"HSE06": 2.55, "screened hybrid": 2.74, "r²SCAN+rVV10": 2.25, "rev-vdW-DF2": 1.96, "r²SCAN+rVV10 with spin–orbit coupling": 2.17}, "below_the_conduction_band_eV": {"HSE06": 0.14, "screened hybrid": 0.42, "r²SCAN+rVV10": -0.18, "rev-vdW-DF2": -0.2, "r²SCAN+rVV10 with spin–orbit coupling": -0.15}}], "agreement_of_the_methods": "HSE06, r²SCAN+rVV10 and rev-vdW-DF2 agree on the sign of the formation energy from the elements, and span 0.23 eV, or 19% of the largest. HSE06, screened hybrid, r²SCAN+rVV10 and rev-vdW-DF2 agree on its charge at mid-gap, though a level lies close to there. From the vacuum, the 4 functionals' (+1/0) levels span 0.15 eV, or 6% of HSE06's gap. From the vacuum, the 4 functionals' (0/-1) levels span 0.17 eV, or 6% of HSE06's gap.", "states": [{"charge": 1, "method": "HSE06", "net_spin_μB": 0, "structure": "One Nb lies 0.41 Å sideways from a site of Pt, with 6 S at 2.37 (×2), 2.46 (×2) and 2.63 (×2) Å and 3 Pt at 3.09 and 3.29 (×2) Å.", "Bader_charges_e": ["Nb +2.06"], "one_electron_levels_in_the_gap_eV": {"HSE06": ["0.08: filled, 86% on S, 12% on Pt", "2.16: empty, 40% on Nb, 38% on S, 22% on Pt", "2.27: empty, 44% on S, 35% on Nb, 21% on Pt", "2.51: empty, 61% on S, 36% on Pt", "2.54: empty, 50% on S, 31% on Pt, 19% on Nb", "2.61: empty, 59% on S, 35% on Pt, 6% on Nb", "2.67: empty, 60% on S, 38% on Pt"], "r²SCAN+rVV10 with spin–orbit coupling": ["0.06 (×2): filled", "1.48 (×2): empty", "1.61 (×2): empty", "1.77 (×2): empty", "1.85 (×2): empty", "1.90 (×2): empty", "1.97 (×2): empty"]}, "charge_correction_eV": 0.78, "nearest_atoms": ["Nb 0.00 0.00 0.00", "S 2.10 1.02 -1.21", "S 2.10 -1.01 1.21", "S -1.49 -1.04 1.50", "S -1.49 1.06 -1.51", "S 0.42 2.04 1.31", "S 0.42 -2.04 -1.32", "Pt -3.09 0.00 0.00", "Pt -1.34 -3.00 0.02", "Pt -1.34 3.01 -0.02", "Pt 3.88 0.00 0.00", "Pt 2.16 3.05 0.02", "Pt 2.16 -3.04 -0.03"]}, {"charge": 0, "method": "HSE06", "net_spin_μB": 1, "structure": "One Nb lies 0.05 Å along the normal and 0.37 Å sideways from a site of Pt, with 6 S at 2.37, 2.45 (×2), 2.56 (×2) and 2.65 Å and 4 Pt at 3.17 (×2) and 3.58 (×2) Å.", "largest_moments_μB": ["Nb 0.76"], "Bader_charges_e": ["Nb +1.90"], "one_electron_levels_in_the_gap_eV": {"HSE06": ["0.06: up, filled, 78% on S, 19% on Pt", "0.16: up, filled, 86% on S, 12% on Pt", "1.16: up, filled, 53% on Nb, 34% on S, 13% on Pt", "2.57: up, empty, 55% on S, 35% on Pt, 10% on Nb", "2.64: up, empty, 57% on S, 36% on Pt, 7% on Nb", "0.07: down, filled, 78% on S, 19% on Pt", "0.15: down, filled, 86% on S, 12% on Pt", "2.61: down, empty, 58% on S, 38% on Pt", "2.65: down, empty, 58% on S, 38% on Pt"], "r²SCAN+rVV10 with spin–orbit coupling": ["0.09 (×2): filled", "0.14 (×2): filled", "1.22: filled", "1.85: empty", "1.88: empty", "1.92 (×2): empty", "1.97 (×2): empty", "1.99: empty"]}, "nearest_atoms": ["Nb 0.00 0.00 -0.07", "S 2.02 -1.17 1.19", "S -1.61 0.93 -1.55", "S 0.27 -2.26 -1.26", "S 2.09 0.90 -1.26", "S 0.35 1.96 1.34", "S -1.53 -1.28 1.34", "Pt -1.42 2.84 -0.04", "Pt -3.17 -0.20 -0.04", "Pt 2.05 -3.22 -0.01", "Pt 3.81 -0.17 -0.01", "Pt 2.10 2.89 0.02", "Pt -1.46 -3.27 0.02"], "next_states_found": [{"higher_by_eV": {"HSE06": 0.42}, "net_spin_μB": 1, "structure": "One Nb lies 0.06 Å along the normal and 0.44 Å sideways from a site of Pt, with 6 S at 2.30, 2.38, 2.46, 2.49, 2.62 and 2.69 Å and 3 Pt at 3.07, 3.22 and 3.33 Å."}]}, {"charge": -1, "method": "HSE06", "net_spin_μB": 2, "structure": "One Nb lies 0.11 Å along the normal and 0.42 Å sideways from a site of Pt, with 6 S at 2.33, 2.44 (×2), 2.58 (×2) and 2.71 Å and 4 Pt at 3.11, 3.14 and 3.58 (×2) Å.", "largest_moments_μB": ["Nb 0.73", "Pt 0.39", "S 0.28", "S 0.14", "Pt 0.05"], "Bader_charges_e": ["Nb +1.88"], "one_electron_levels_in_the_gap_eV": {"HSE06": ["0.00: up, filled, 79% on S, 17% on Pt", "0.08: up, filled, 76% on S, 20% on Pt", "0.21: up, filled, 86% on S, 12% on Pt", "1.32: up, filled, 52% on Nb, 34% on S, 14% on Pt", "1.41: up, filled, 63% on S, 34% on Pt", "0.03: down, filled, 79% on S, 17% on Pt", "0.07: down, filled, 80% on S, 17% on Pt", "0.11: down, filled, 75% on S, 22% on Pt", "0.21: down, filled, 86% on S, 12% on Pt"], "r²SCAN+rVV10 with spin–orbit coupling": ["0.06 (×2): filled", "0.16 (×2): filled", "0.28: filled", "0.32: filled", "1.57: filled", "1.61: filled"]}, "charge_correction_eV": 0.81, "nearest_atoms": ["Nb 0.00 0.00 -0.16", "S 2.06 -1.19 1.15", "S -1.58 0.68 -1.72", "S 2.13 0.90 -1.28", "S 0.40 1.90 1.33", "S -1.48 -1.30 1.29", "S 0.32 -2.30 -1.29", "Pt -1.35 2.79 -0.01", "Pt -3.13 -0.24 -0.09", "Pt 3.85 -0.18 -0.04", "Pt 2.09 -3.24 -0.03", "Pt 2.14 2.88 0.03", "Pt -1.41 -3.29 -0.01"], "next_states_found": [{"higher_by_eV": {"HSE06": 0.07}, "net_spin_μB": 2, "structure": "One Nb lies 0.15 Å sideways from a site of Pt, with 6 S at 2.47 (×2), 2.53 (×2) and 2.57 (×2) Å and 3 Pt at 3.33 and 3.50 (×2) Å."}, {"higher_by_eV": {"HSE06": 0.13}, "net_spin_μB": 0, "structure": "One Nb lies 0.39 Å sideways from a site of Pt, with 6 S at 2.38 (×2), 2.44, 2.58, 2.62 and 2.66 Å and 3 Pt at 3.08, 3.20 and 3.53 Å. Its moments are opposed (a broken-symmetry state), so this isn't a true gap between multiplets."}]}], "lowest_neutral_shapes_of_the_search": [{"method": "r²SCAN+rVV10, roughly, in the small cell", "above_the_lowest_eV": 0.0, "net_spin_μB": 1, "structure": "One Nb lies 0.41 Å sideways from a site of Pt, with 6 S at 2.38, 2.43 (×2), 2.57 (×2) and 2.69 Å and 4 Pt at 3.15 (×2) and 3.58 (×2) Å."}, {"method": "r²SCAN+rVV10, roughly, in the small cell", "above_the_lowest_eV": 0.25, "net_spin_μB": 1, "structure": "One Nb lies on a site of Pt, with 6 S at 2.50 (×4) and 2.51 (×2) Å and 6 Pt at 3.49 (×2), 3.50, 3.52, 3.54 and 3.58 Å."}], "run_times": ["r²SCAN+rVV10 single point in our DFT code (36 atoms): 13 s on 4 vCPUs (AMD EPYC).", "r²SCAN+rVV10 rough relaxations of the search, up to eight in turn, in our DFT code, 16 runs (36 atoms): 23 to 770 s each on 4 vCPUs (AMD EPYC 9755).", "relaxations with a learned potential, and not DFT (36 atoms): 5 s on one shared H100.", "relaxations with the learned potential PET-MAD, and not DFT (36 atoms): 64 s on 16 vCPUs (Intel Xeon).", "r²SCAN+rVV10 single point in our DFT code, 7 runs (75 atoms): 23 to 125 s each on 16 vCPUs (AMD EPYC, AMD EPYC 9755, Intel Xeon 6975P-C).", "r²SCAN+rVV10 relaxation in our DFT code, 15 runs (75 atoms): 70 to 241 s each on 16 vCPUs (AMD EPYC 9755, Intel Xeon 6975P-C, Intel Xeon Platinum 8488C).", "HSE06 single point in our DFT code (75 atoms): 12 s on one H200.", "HSE06 relaxation in our DFT code, 20 runs (75 atoms): 11 to 28 s each on one H100.", "HSE06 search for a lower electronic state in our DFT code, 6 runs (75 atoms): 20 to 30 s each on one H100.", "r²SCAN+rVV10 search for a lower electronic state in our DFT code, 7 runs (75 atoms): 175 to 692 s each on 16 vCPUs (AMD EPYC 9755, Intel Xeon 6975P-C).", "screened hybrid single point in our DFT code (75 atoms): 20 s on one H200.", "screened hybrid single point with a search for a lower electronic state in our DFT code, 5 runs (75 atoms): 34 to 68 s each on one H100.", "rev-vdW-DF2 single point in our DFT code (75 atoms): 12 s on 16 vCPUs (AMD EPYC).", "rev-vdW-DF2 relaxation with a search for a lower electronic state in our DFT code, 5 runs (75 atoms): 58 to 261 s each on 16 vCPUs (AMD EPYC 9755, Intel Xeon 6975P-C).", "r²SCAN+rVV10 spin–orbit single point in our DFT code (75 atoms): 12 s on one H200.", "r²SCAN+rVV10 spin–orbit single point with a search for a lower electronic state in our DFT code, 5 runs (75 atoms): 15 to 26 s each on one H100."]}